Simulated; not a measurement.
{"formula": "SrMnSbF", "space_group": "P4/nmm", "property": "refractive index and optical absorption", "method": {"name": "r²SCAN by independent particles, moved to HSE06's gap, without excitons, local fields, phonons or spin–orbit coupling", "program": "dft", "known_error": "We have no test on magnets, and in our tests on 54 other crystals with direct gaps over 1.2 eV, it missed the refractive index measured below the gap by 3% on average."}, "notes": ["In a magnet one shift for all transitions is crude, and those within an ion's own shell, which colour many such crystals, are missing. If p, d or f levels of Sb form a band edge, spin–orbit coupling mixes them, which can shrink the spread between polarisations.", "Spin–orbit coupling, which is left out, narrows the band gap by an estimated 0.09 eV, and may move the onsets by as much.", "The onsets share the error of HSE06's gap. We have no test on such magnets, and in our tests on 44 magnetic insulators of 3d metals HSE06 missed the measured gap by 0.7 eV on average.", "The remaining notes are on the crystal's structure and ground state.", "r²SCAN can choose the wrong magnetic order, or give one to a crystal that really has none."], "caution": "Some of these results are doubtful; see the notes after them.", "values": {"refractive_index_at_long_wavelengths": 2.78, "electronic_permittivity": 7.72, "refractive_index_at_589_nm": 3.16, "refractive_index_at_589_nm_by_polarisation": {"across c": 3.25, "along c": 2.99}, "birefringence_at_long_wavelengths": 0.289, "birefringence_at_589_nm": 0.253, "abbe_number": null, "onset_of_direct_absorption_at_1_per_μm_eV": 1.56, "onset_above_band_gap_eV": 0.1, "onset_of_direct_absorption_at_10_per_μm_eV": 2.45, "direct_absorption_at_589_nm_per_μm": 4.1, "efficiency_of_an_ideal_solar_cell_0.5_μm_thick_by_direct_absorption_percent": 28.3}, "structure": {"origin_choice": 2, "cell": {"a": 4.321, "c": 9.477}, "sites": [["Sr", "2c", 0.25, 0.25, 0.3638], ["Mn", "2a", 0.75, 0.25, 0], ["Sb", "2c", 0.25, 0.25, 0.8222], ["F", "2b", 0.75, 0.25, 0.5]], "relaxed_in": "r²SCAN", "starting_structure": "a calculated one from the Materials Project"}, "ground_state": {"method": "r²SCAN", "program": "dft", "energy_above_hull_meV_per_atom": 0, "magnetic_order": "antiferromagnetic"}, "notes_on_the_results": {"notes": ["Every transition is moved up by 0.42 eV, which makes the least direct gap 1.56 eV, as in HSE06. The band gap in HSE06 is 1.46 eV, and without phonons nothing is absorbed between the two.", "The transition across r²SCAN's least direct gap, at Γ, is allowed: its Kane energy 2|p|²/m is 1.9 eV, as a mean over polarisations (2.8 across c and 0.00 along c). That is summed over the 2 transitions within about 0.03 eV of the lowest.", "Some polarisation reaches 1 per μm at 1.56 eV, and at 2.23 eV all of them do, a spread of 0.67 eV. By axis, it is first reached at 1.56 eV across c and 2.23 eV along c.", "Up to 9 eV, the mean ε₂, smoothed, has 5 peaks, of which the lowest in energy and the most prominent are 1.9 at 1.8 eV, 10 at 3.3 eV, 8.4 at 4.7 eV and 12 at 5.9 eV.", "Light of 589 nm lies above the direct gap, so the index there is the real part of a complex one, which we haven't tested and which can change fast with the wavelength. The mean index rises by 0.6983 from 656 to 486 nm, for an Abbe number of 3.1, which doesn't count, since the crystal absorbs at or near those wavelengths.", "Sunlight (AM1.5G) offers 30.3 mA/cm² above the band gap of 1.46 eV, of which a film 500 nm thick on a mirror, with no reflection at its front, absorbs 26.5. With only the radiative loss of a perfect absorber with that gap, a film's efficiency would be 28.3%.", "The remaining notes are on the crystal's structure and ground state.", "Without a U, the gap in r²SCAN of a compound with moments on an open d shell can be several times too narrow."]}, "run_times": {"this_property": ["HSE06 single point with band energies (8 atoms, 75 k-points, bands at 1 k-point, spin-polarised): 57 s on 16 vCPUs (AMD EPYC).", "r²SCAN single point with independent-particle optics, 2 runs (8 atoms, 216 k-points, spin-polarised): 37 s (1 k-point for the optics, 33 empty bands) and 5.0 min (54 empty bands) on 4 vCPUs (AMD EPYC).", "Together these used 37 vCPU-minutes."]}}